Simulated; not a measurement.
{"formula": "Pu2NI3", "space_group": "C2/m", "property": "refractive index and optical absorption", "method": {"name": "r²SCAN+rVV10 by independent particles, moved to HSE06's gap, without excitons, local fields, phonons or spin–orbit coupling", "program": "dft", "known_error": "In our test on PbTe, whose gap spin–orbit coupling nearly closes, this method falsely made it a solar cell of 28% efficiency."}, "notes": ["Spin–orbit coupling, which is left out, splits a partly filled f shell, and may change the gap and this spectrum markedly.", "The onsets share the error of HSE06's gap. We have no test on such magnets, and in our tests on four magnetic dioxides of actinides HSE06 missed the measured gap by 0.3 eV on average.", "Coordinates of k are in the reciprocal axes of the conventional cell.", "The remaining notes are on the crystal's structure and ground state.", "A partly filled 5f shell has several states in r²SCAN, and a calculation can end in one that is up to 0.1 eV per atom above the lowest, with another gap and another ranking of the magnetic orders.", "r²SCAN puts the filled 5f levels of plutonium too high and the empty ones too low, so the real gap may be much wider than r²SCAN's, as it was by 1.5 to 2 eV in our tests of three dioxides.", "The ground state's two gaps alone don't show whether spin–orbit coupling has inverted the bands.", "With spin–orbit coupling a gap in r²SCAN+rVV10 is usually too narrow, unless the bands are inverted, so it needn't be nearer the real one than the gap without.", "r²SCAN+rVV10 can choose the wrong magnetic order, or give one to a crystal that really has none."], "caution": "Some of these results are doubtful; see the notes after them.", "structure": {"cell": {"a": 18.662, "b": 4.027, "c": 11.816, "beta": 121.98}, "sites": [["Pu", "4i", 0.074, 0, 0.456], ["Pu", "4i", 0.3741, 0, 0.2283], ["N", "4i", 0.0691, 0, 0.6448], ["I", "4i", 0.1633, 0, 0.0128], ["I", "4i", 0.276, 0, 0.3816], ["I", "4i", 0.4529, 0, 0.7702]], "relaxed_in": "r²SCAN+rVV10", "starting_structure": "a calculated one from the Alexandria database"}, "values": {"refractive_index_at_long_wavelengths": 2.59, "electronic_permittivity": 6.73, "refractive_index_at_589_nm": 2.5, "refractive_index_at_589_nm_by_polarisation": {"along b": 2.33, "along a": 2.53, "perpendicular to the ab plane": 2.62}, "birefringence_at_long_wavelengths": 0.225, "birefringence_at_589_nm": 0.286, "abbe_number": null, "onset_of_direct_absorption_at_1_per_μm_eV": 1.4, "onset_above_band_gap_eV": 0.2, "onset_of_direct_absorption_at_10_per_μm_eV": 1.48, "direct_absorption_at_589_nm_per_μm": 7.8, "efficiency_of_an_ideal_solar_cell_0.5_μm_thick_by_direct_absorption_percent": 27.3}, "ground_state": {"method": "r²SCAN+rVV10", "program": "dft", "energy_above_hull_meV_per_atom": 0, "magnetic_order": "ferromagnetic", "kind_of_order_is_decided_in_this_method": false}, "notes_on_the_results": {"notes": ["Spin–orbit coupling takes much of r²SCAN+rVV10's gap, so this spectrum, which lacks it, may be far from the real one.", "Every transition is moved up by 1.01 eV, which makes the least direct gap 1.40 eV, as in HSE06. The band gap in HSE06 is 1.20 eV, and without phonons nothing is absorbed between the two.", "The transition across r²SCAN+rVV10's least direct gap, at a point near k = (0.05, 0.44, −0.51), is weak: its Kane energy 2|p|²/m is 0.02 eV, as a mean over polarisations. No transition at that point up to 3.0 eV higher has a mean Kane energy of 1 eV. But absorption is strong just above that gap, so the transition across the least direct gap doesn't describe the edge.", "The polarisations' onsets lie close together: their spread, from where one reaches 1 per μm to where all do, is 0.04 eV.", "Up to 8 eV, the mean ε₂, smoothed by 0.1 eV, has peaks of 4.9 at 1.6 eV and 5.8 at 5.9 eV.", "Light of 589 nm lies above the direct gap, so the index there is the real part of a complex one, which we haven't tested and which can change fast with the wavelength. The mean index rises by 0.2166 from 656 to 486 nm, for an Abbe number of 7.0, which doesn't count, since the crystal absorbs at or near those wavelengths.", "Sunlight (AM1.5G) offers 39.8 mA/cm² above the band gap of 1.20 eV, of which a film 500 nm thick on a mirror, with no reflection at its front, absorbs 32.8 by direct transitions. With only the radiative loss of a perfect absorber with that gap, a film's efficiency would be 27.3%. That is as uncertain as the absorption near the edge.", "The shift exceeds the gap that it corrects, so the strength of the absorption near the edge is uncertain. Where that absorption is strong, the index is uncertain too, even at long wavelengths. In a magnet one shift for all transitions is crude, and those within an ion's own shell, which colour many such crystals, are missing. Local fields would lower the index and the absorption most for light polarised perpendicular to its layers. In our tests on four layered semiconductors, that index less the one within the layers was 0.2 to 0.6 too high, so a large birefringence may be half the real one, and a small one many times too small or of the wrong sign. With Pu, spin–orbit coupling could lower the edge by anything from almost nothing to about 1.2 eV, and no value from this spectrum is corrected for that. If p, d or f levels of Pu and I form a band edge, spin–orbit coupling mixes them, which can brighten a weak or forbidden transition, though not one that parity forbids. r²SCAN+rVV10 misplaces the f levels of Pu, so the transitions from or to them are unreliable.", "The remaining notes are on the crystal's structure and ground state.", "The ground state's moments on plutonium are the spins alone, without the orbital moments that spin–orbit coupling brings. The real moments on plutonium, and their order, may be quite different, or they may vanish.", "The magnetic order is undecided, since the lowest states are too close to rank with confidence."]}, "run_times": {"this_property": ["HSE06 single point with band energies, 2 runs (12 atoms, 24 k-points, bands at 7 k-points, spin-polarised): 23 to 47 min each on 16 vCPUs (Intel Xeon).", "PBEsol+U single point, 2 runs (12 atoms, 12 k-points, spin-polarised): 49 to 92 s each on 4 vCPUs (Intel Xeon).", "PBEsol+U search for the lowest filling of the orbitals (12 atoms, 12 k-points, spin-polarised, light settings): 17 min on 4 vCPUs (Intel Xeon).", "r²SCAN+rVV10 single point with independent-particle optics, 2 runs (12 atoms, 108 k-points, spin-polarised): 10 min (1 k-point for the optics, 65 empty bands) and 36 min (114 empty bands, k·p interpolation between the k-points) on 16 vCPUs (Intel Xeon).", "Together these used 32 vCPU-hours."]}}